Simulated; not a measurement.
{"formula": "CaFe2Al3", "space_group": "Cmcm", "property": "altermagnetism and spin splitting", "method": {"name": "r²SCAN", "program": "dft", "known_error": "Its classing of a given order agreed with a second analysis for all 137 antiferromagnets in our tests, so it is as sure as the calculated order and structure."}, "notes": ["The remaining notes are on the crystal's structure and ground state.", "r²SCAN puts the magnetic metals Cr, Fe and Co too low in energy beside many of their compounds, so one that has been made can seem unstable, most of all where that element is among its competing phases.", "r²SCAN can give a metal moments that are too large, or that the real one lacks, and can choose the wrong order."], "caution": "The crystal's structure or ground state is in some doubt; see the notes after the results.", "values": {"is_altermagnet": false, "largest_spin_moment_within_a_sphere_μB": 2.31, "best_other_order_less_best_altermagnet_meV_per_magnetic_atom": -379}, "structure": {"cell": {"a": 9.998, "b": 8.32, "c": 5.063}, "sites": [["Ca", "4c", 0, 0.1595, 0.25], ["Fe", "8e", 0.2876, 0, 0], ["Al", "4c", 0, 0.5483, 0.25], ["Al", "8g", 0.2013, 0.7653, 0.25]], "relaxed_in": "r²SCAN", "starting_structure": "a calculated one from the Alexandria database"}, "ground_state": {"method": "r²SCAN", "program": "dft", "energy_above_hull_meV_per_atom": 77, "magnetic_order": "antiferromagnetic"}, "notes_on_the_results": {"notes": ["In the calculated order, spins are parallel out to 2.53 Å, and opposed in half of the Fe–Fe pairs at 4.23 Å and in all at 4.25 Å. The real crystal's pattern can be another.", "It isn't an altermagnet, since a translation takes one spin's atoms to the other's, which makes the two spins' bands the same at every k-point. Of the orders that were searched, the best altermagnet lies 379 meV per Fe higher. That compares the best order of each sort on the structure and k-points of the search's rougher runs, and so leaves out what each gains by relaxing.", "The remaining notes are on the crystal's structure and ground state.", "In its magnetic order, a distortion strains the crystal by up to 0.5% and shifts atoms by up to 0.01 Å, which is averaged out in the structure that is given."]}}